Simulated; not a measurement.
{"material": "amorphous SiO₂/largely crystalline HfO₂ with an oxide layer of 50% Nb and 50% Tm, at 10.9×10¹⁴ cations/cm²", "family": "thinner and thicker dipole layers between amorphous silica and largely crystalline hafnia", "design": {"dopant": "Nb", "codopant": "Tm", "share": 50, "cations": 12}, "added_cations_1e14_per_cm2": {"Nb": 5.44, "Tm": 5.44}, "method": "Learned potentials made this structure. NEP89 quenched the two films, and PET-MAD relaxed them, and then, with every mass set to 25 u, melted the middle of the stack at 5000 K, held it at 3200 K for 4.5 ps, cooled it to 1400 K in 9 ps and then to 100 K, and relaxed it. r²SCAN in our DFT code at 500 eV (PAW, Γ point, dipole correction) then relaxed it for up to 12 steps, towards 0.12 eV/Å. Atoms tagged 0 stayed where the potentials put them, and those tagged 2 moved as one body. The undoped stacks' and crystalline oxides' values were calculated beforehand in our DFT code, with the same PAW files. A threshold shift is the vacuum step of a blank, which is the same stack with a layer of HfO₂, less this stack's. The learned potential is poor for open 4f shells, so it melted Lu in place of Tm, and only the DFT relaxation tells the two apart. There Tm is trivalent, with its 4f electrons held in the core, so their levels are left out of the gap. The blank's layer has as many cations as this one. What HSE06 adds to the blank is taken from a blank with eight. No cell was tested for whether bonds still join the silica to the hafnia.", "check_against_measurements": "At this dose the method failed its check. With La, Al and Y, mean shifts from the blank were 0.37 V off, where predicting no shift gives 0.29, though the three came out in the measured order. From the stack with no layer, which wasn't the check's zero, they were 0.20 V off. The measured values were interpolated or scaled from other doses, and the other elements and quantities are unchecked at this one. No measured shift was compared for Nb. No measured shift was compared for Tm.", "limits": "There is no silicon channel, gate metal or fixed charge, and the layer was put at the interface by hand. The potentials have no explicit long-range electrostatics. PET-MAD's energies favour large dipoles more than r²SCAN's do, so it probably exaggerates differences between layers. The slab's free faces can set its gap. The melt's height is fixed by an assumed volume for each oxide, which the added thickness mostly repeats.", "note": "This is one small glass. Its step scatters from glass to glass by 0.6 to 1.2 V, depending on the layer, so only the mean of many is a prediction. A state's shares are as our DFT code divides it among the atoms, and another division would give other shares.", "caution": "Some of these results are doubtful; see the notes after them.", "zero_of_the_shifts": "The blank only adds HfO₂ to HfO₂, which should shift nothing, yet its vacuum step lies 0.41 ± 0.05 V from that of the stack with no layer, for an unknown cause. So the zero of these shifts is unsure by about that much, and those from the blank were mostly more negative than the measured ones. This layer's mean shift is negative from the blank and positive from the stack with no layer, so the calculation doesn't show which way it moves a threshold.", "threshold_shift_of_all_cells_V": {"mean": -0.107, "standard_error": 0.078, "cells": 128, "mean_from_the_stack_with_no_layer": 0.303}, "r2SCAN": {"vacuum_step_hafnia_less_silica_eV": -0.606, "slab_gap_eV": 3.3, "highest_filled_state_shares": {"O": 0.95, "Si": 0.0, "Hf": 0.05, "Tm": 0.0, "Nb": 0.0}, "lowest_empty_state_shares": {"O": 0.33, "Si": 0.02, "Hf": 0.0, "Tm": 0.01, "Nb": 0.64}, "threshold_shift_V": -1.223, "largest_force_left_eV_per_angstrom": 0.072, "dopants": {"Nb": {"effective_coordination_number": 4.37, "oxygen_bond_angstrom": 1.895, "share_of_its_oxygens_on_Si": 0.33, "share_of_its_oxygens_on_Hf": 0.37}, "Tm": {"effective_coordination_number": 5.39, "oxygen_bond_angstrom": 2.223, "share_of_its_oxygens_on_Si": 0.54, "share_of_its_oxygens_on_Hf": 0.21}}, "Si_O_Si_bridges": 38, "oxygens_on_one_Si": 20, "O_O_bonds": 0}, "structure_from_the_learned_potentials": {"cell_angstrom": [10.5, 10.5, 31.0], "elements": "O Si O O O O Si O O O Si O O O Si O O Si O Si O Si O O O Si O Si Si O Si Si O O O O Si O O O O O Si O O O O O Si Si Si Si O O O O O O O O Si O O Si Si Si O O Si O Si O O Hf O Hf Hf Hf Hf O Hf O Hf Hf O O Hf O Hf O Hf O Hf O O Hf O O O Hf O Hf O O O O O O O O O O Hf O O O O O O O O O O O Hf Hf Hf O Hf O O Hf O O O O Hf O Hf O Hf O O O O O Tm Nb O O O Nb O O O Tm O O Tm Nb O O O O O O Tm O O O O Nb Tm Nb O O O Nb Tm O", "tags": "010100001001101001000101011101000010001111011110110101011011111010010011112211221221121212112222111112212221122121222111122212211112121112222121111111111111111111111111111111111111", "positions_angstrom": [[2.121, 7.28, 5.228], [6.468, 9.642, 9.571], [10.264, 1.556, 7.963], [5.001, 1.927, 17.131], [2.691, 8.242, 7.718], [8.355, 8.876, 6.783], [4.831, 10.38, 6.112], [0.05, 10.174, 6.002], [6.183, 6.906, 20.135], [6.27, 8.581, 8.351], [0.687, 0.964, 6.74], [2.716, 8.822, 11.072], [1.403, 2.663, 9.949], [10.127, 7.461, 5.599], [2.579, 7.23, 10.96], [0.096, 8.623, 8.015], [5.405, 4.219, 6.378], [5.471, 6.075, 10.115], [1.073, 3.748, 7.568], [0.381, 2.865, 8.722], [3.674, 9.359, 5.534], [8.949, 3.737, 10.749], [3.021, 3.514, 5.705], [5.301, 2.15, 11.609], [0.8, 4.905, 5.244], [4.146, 5.937, 17.03], [1.042, 5.262, 14.414], [5.606, 0.508, 17.461], [0.868, 6.426, 5.812], [3.721, 4.999, 13.696], [1.425, 3.586, 5.993], [3.498, 0.993, 8.335], [4.831, 1.484, 5.638], [4.603, 10.494, 7.704], [6.515, 0.79, 9.478], [6.742, 6.724, 6.621], [9.913, 8.779, 6.553], [4.023, 2.496, 7.937], [3.395, 0.605, 9.891], [7.543, 3.025, 10.514], [6.672, 9.723, 13.697], [9.955, 2.945, 11.806], [6.857, 8.356, 6.865], [6.047, 5.431, 11.654], [8.422, 9.13, 19.452], [9.68, 3.772, 9.326], [4.03, 6.644, 10.509], [1.055, 6.288, 7.431], [2.216, 5.195, 13.267], [7.504, 6.27, 11.442], [1.317, 7.613, 8.321], [7.649, 3.1, 15.395], [0.813, 2.128, 5.59], [2.059, 6.489, 12.28], [2.126, 0.716, 7.482], [5.27, 9.366, 10.658], [1.526, 1.197, 12.033], [6.137, 9.443, 5.869], [8.732, 5.225, 11.362], [1.446, 7.063, 9.82], [3.799, 10.011, 11.029], [7.405, 0.84, 11.98], [3.644, 1.484, 14.62], [5.452, 5.758, 6.992], [6.623, 1.736, 10.83], [3.242, 7.932, 6.2], [4.287, 6.706, 6.385], [7.902, 9.31, 10.308], [4.372, 2.923, 6.394], [5.309, 5.519, 8.598], [1.1, 2.634, 11.537], [7.824, 7.483, 12.434], [10.206, 7.04, 16.86], [7.883, 5.79, 20.53], [2.582, 3.321, 23.751], [4.333, 4.735, 24.236], [4.419, 5.788, 20.447], [9.486, 2.962, 21.619], [4.332, 9.982, 24.25], [6.087, 5.847, 23.956], [6.16, 8.29, 21.684], [9.581, 3.318, 23.755], [0.832, 4.733, 24.236], [2.539, 8.449, 21.673], [7.981, 7.219, 21.907], [2.582, 0.595, 23.954], [9.645, 8.523, 21.399], [4.331, 8.609, 25.722], [9.845, 8.752, 18.044], [7.828, 3.36, 25.709], [4.342, 0.57, 20.571], [1.503, 9.726, 14.611], [9.583, 2.067, 25.338], [2.582, 8.569, 23.766], [4.329, 3.363, 25.707], [0.834, 9.981, 24.25], [0.917, 7.194, 21.586], [7.822, 4.474, 22.112], [8.395, 8.756, 15.86], [0.664, 5.565, 20.388], [9.569, 6.898, 19.872], [7.834, 4.733, 24.24], [0.832, 6.167, 25.767], [5.926, 9.733, 20.361], [4.333, 0.924, 25.767], [6.08, 3.323, 23.752], [6.08, 8.57, 23.767], [0.692, 4.397, 22.104], [7.629, 3.366, 17.018], [0.833, 0.923, 25.768], [0.835, 3.362, 25.707], [3.033, 7.366, 19.733], [2.583, 7.314, 25.346], [4.47, 4.508, 22.07], [7.838, 6.167, 25.77], [9.582, 0.59, 23.959], [6.085, 0.596, 23.956], [10.407, 3.871, 16.412], [7.758, 1.904, 21.73], [4.425, 10.279, 18.386], [0.838, 9.7, 22.136], [9.584, 5.845, 23.952], [9.581, 8.567, 23.765], [4.332, 6.168, 25.766], [6.09, 3.089, 21.644], [7.831, 9.981, 24.252], [6.083, 2.071, 25.337], [4.395, 7.554, 17.289], [2.604, 3.163, 21.667], [4.206, 9.786, 22.167], [2.665, 9.844, 20.08], [2.583, 2.072, 25.336], [4.32, 7.266, 21.883], [2.581, 5.847, 23.951], [7.984, 9.755, 21.986], [2.576, 4.765, 20.476], [7.595, 0.408, 20.13], [7.833, 0.922, 25.772], [9.584, 7.313, 25.346], [0.833, 8.608, 25.722], [6.084, 7.316, 25.348], [9.87, 10.481, 17.118], [7.828, 8.607, 25.723], [0.796, 1.966, 21.544], [3.844, 0.002, 12.56], [4.363, 2.006, 22.028], [10.213, 3.564, 14.258], [6.681, 8.685, 15.289], [0.972, 1.62, 18.367], [1.636, 8.802, 17.63], [7.122, 0.584, 18.066], [1.021, 0.799, 19.944], [6.109, 7.061, 14.755], [5.606, 9.973, 16.168], [8.198, 4.349, 14.495], [9.48, 2.079, 17.6], [6.234, 4.422, 20.047], [1.708, 3.842, 12.424], [9.991, 10.456, 15.006], [7.982, 9.46, 12.201], [5.894, 1.824, 19.967], [4.251, 5.193, 18.471], [6.225, 2.851, 14.646], [9.545, 9.756, 12.96], [9.419, 1.478, 19.84], [6.934, 6.825, 10.016], [5.448, 1.203, 13.507], [0.734, 1.702, 14.475], [5.273, 5.059, 16.267], [2.682, 5.877, 16.365], [9.45, 4.328, 20.119], [0.8, 5.56, 16.657], [5.71, 5.004, 14.149], [3.238, 8.678, 18.374], [8.741, 1.868, 15.272], [2.784, 1.84, 20.109], [0.245, 9.508, 19.722], [2.245, 0.678, 13.806], [5.732, 3.601, 17.992], [1.044, 5.292, 18.427]]}, "structure_after_r2SCAN": {"cell_angstrom": [10.5, 10.5, 31.0], "elements": "O Si O O O O Si O O O Si O O O Si O O Si O Si O Si O O O Si O Si Si O Si Si O O O O Si O O O O O Si O O O O O Si Si Si Si O O O O O O O O Si O O Si Si Si O O Si O Si O O Hf O Hf Hf Hf Hf O Hf O Hf Hf O O Hf O Hf O Hf O Hf O O Hf O O O Hf O Hf O O O O O O O O O O Hf O O O O O O O O O O O Hf Hf Hf O Hf O O Hf O O O O Hf O Hf O Hf O O O O O Tm Nb O O O Nb O O O Tm O O Tm Nb O O O O O O Tm O O O O Nb Tm Nb O O O Nb Tm O", "tags": "010100001001101001000101011101000010001111011110110101011011111010010011112211221221121212112222111112212221122121222111122212211112121112222121111111111111111111111111111111111111", "positions_angstrom": [[2.121, 7.28, 5.228], [6.447, 9.65, 9.567], [10.264, 1.556, 7.963], [5.224, 1.784, 17.201], [2.691, 8.242, 7.718], [8.355, 8.876, 6.783], [4.831, 10.38, 6.112], [0.05, 10.174, 6.002], [6.394, 6.897, 20.23], [6.27, 8.581, 8.351], [0.687, 0.964, 6.74], [2.708, 8.765, 11.088], [1.398, 2.645, 9.954], [10.127, 7.461, 5.599], [2.576, 7.171, 10.965], [0.096, 8.623, 8.015], [5.405, 4.219, 6.378], [5.481, 6.052, 10.124], [1.073, 3.748, 7.568], [0.381, 2.865, 8.722], [3.674, 9.359, 5.534], [8.95, 3.695, 10.747], [3.021, 3.514, 5.705], [5.303, 2.169, 11.656], [0.8, 4.905, 5.244], [4.249, 5.805, 17.091], [1.091, 5.194, 14.476], [5.884, 0.383, 17.521], [0.868, 6.426, 5.812], [3.725, 4.88, 13.686], [1.425, 3.586, 5.993], [3.498, 0.993, 8.335], [4.831, 1.484, 5.638], [4.603, 10.494, 7.704], [6.467, 0.797, 9.496], [6.742, 6.724, 6.621], [9.913, 8.779, 6.553], [4.023, 2.496, 7.937], [3.374, 0.571, 9.88], [7.535, 3.005, 10.504], [6.505, 9.568, 13.518], [9.939, 2.861, 11.774], [6.857, 8.356, 6.865], [6.062, 5.404, 11.644], [8.673, 9.117, 19.67], [9.676, 3.766, 9.318], [4.03, 6.601, 10.508], [1.055, 6.288, 7.431], [2.215, 5.119, 13.287], [7.524, 6.238, 11.429], [1.317, 7.613, 8.321], [7.721, 2.915, 15.418], [0.813, 2.128, 5.59], [2.061, 6.393, 12.268], [2.126, 0.716, 7.482], [5.246, 9.327, 10.625], [1.53, 1.147, 12.059], [6.137, 9.443, 5.869], [8.742, 5.182, 11.361], [1.444, 7.043, 9.813], [3.779, 9.962, 11.004], [7.386, 0.82, 11.987], [3.681, 1.244, 14.707], [5.452, 5.758, 6.992], [6.606, 1.733, 10.857], [3.242, 7.932, 6.2], [4.287, 6.706, 6.385], [7.892, 9.32, 10.278], [4.372, 2.923, 6.394], [5.309, 5.519, 8.598], [1.083, 2.565, 11.544], [7.868, 7.457, 12.398], [10.275, 6.917, 16.956], [8.094, 5.77, 20.622], [2.797, 3.297, 23.845], [4.548, 4.711, 24.331], [4.639, 5.762, 20.533], [9.704, 2.942, 21.724], [4.547, 9.958, 24.344], [6.302, 5.823, 24.051], [6.371, 8.264, 21.782], [9.796, 3.293, 23.849], [1.047, 4.708, 24.331], [2.747, 8.442, 21.762], [8.207, 7.198, 21.99], [2.797, 0.571, 24.048], [9.858, 8.515, 21.522], [4.546, 8.584, 25.816], [10.12, 8.56, 18.27], [8.044, 3.336, 25.804], [4.541, 0.548, 20.637], [1.558, 9.52, 14.523], [9.798, 2.042, 25.433], [2.797, 8.545, 23.861], [4.544, 3.339, 25.802], [1.048, 9.957, 24.344], [1.13, 7.174, 21.656], [8.012, 4.462, 22.207], [8.494, 8.55, 15.258], [0.885, 5.534, 20.48], [9.797, 6.894, 19.908], [8.049, 4.709, 24.334], [1.047, 6.143, 25.862], [6.145, 9.736, 20.496], [4.548, 0.9, 25.861], [6.295, 3.299, 23.847], [6.295, 8.546, 23.861], [0.913, 4.36, 22.198], [7.744, 3.221, 17.033], [1.048, 0.899, 25.863], [1.05, 3.337, 25.802], [3.254, 7.324, 19.815], [2.798, 7.29, 25.44], [4.694, 4.488, 22.156], [8.053, 6.143, 25.865], [9.797, 0.566, 24.053], [6.3, 0.571, 24.051], [10.511, 3.748, 16.477], [7.965, 1.893, 21.832], [4.722, 10.118, 18.44], [1.063, 9.678, 22.244], [9.799, 5.821, 24.047], [9.796, 8.542, 23.86], [4.548, 6.144, 25.86], [6.293, 3.077, 21.733], [8.046, 9.956, 24.346], [6.298, 2.047, 25.432], [4.497, 7.433, 17.303], [2.796, 3.123, 21.752], [4.39, 9.778, 22.249], [2.894, 9.815, 20.129], [2.798, 2.047, 25.43], [4.528, 7.244, 21.966], [2.796, 5.823, 24.046], [8.191, 9.748, 22.125], [2.789, 4.733, 20.577], [7.817, 0.386, 20.285], [8.048, 0.898, 25.866], [9.799, 7.289, 25.44], [1.048, 8.584, 25.816], [6.299, 7.292, 25.442], [9.861, 10.138, 17.126], [8.043, 8.583, 25.818], [1.0, 1.942, 21.593], [3.842, -0.024, 12.52], [4.55, 1.98, 22.089], [10.319, 3.422, 14.332], [6.722, 8.52, 15.095], [1.086, 1.384, 18.314], [1.79, 8.668, 17.755], [7.387, 0.561, 18.181], [1.228, 0.773, 19.972], [6.074, 6.883, 14.687], [5.994, 9.869, 16.225], [8.293, 4.139, 14.504], [9.49, 1.773, 17.612], [6.457, 4.408, 20.124], [1.65, 3.762, 12.484], [10.048, 10.187, 14.988], [7.99, 9.433, 12.165], [6.094, 1.821, 20.04], [4.435, 5.131, 18.561], [6.28, 2.689, 14.698], [9.571, 9.801, 12.846], [9.625, 1.45, 19.918], [6.95, 6.795, 10.005], [5.461, 1.091, 13.51], [0.782, 1.519, 14.559], [5.348, 4.902, 16.308], [2.776, 5.701, 16.453], [9.664, 4.332, 20.259], [0.882, 5.427, 16.736], [5.715, 4.826, 14.173], [3.438, 8.594, 18.436], [8.794, 1.66, 15.332], [2.965, 1.824, 20.135], [0.5, 9.461, 19.862], [2.268, 0.542, 13.821], [5.9, 3.486, 18.098], [1.175, 5.202, 18.512]]}, "notes_on_the_results": {"known_limit": "Where our DFT code holds a lanthanide's 4f shell in the core, it uses pslibrary's PAW files with an added f projector. That projector was set by agreement with VASP, so a repeat in VASP isn't wholly independent. "}, "run_times": ["melt and quench of 2 cells with the learned potential PET-MAD, 64 runs (180 atoms): 2,581 to 5,042 s each on 4 vCPUs (AMD EPYC, Intel Xeon).", "r²SCAN relaxation in our DFT code, 128 runs (180 atoms): 157 to 736 s each on 16 vCPUs (AMD EPYC, Intel Xeon).", "HSE06 single point in our DFT code, 4 runs (180 atoms): 952 to 1,019 s each on 16 vCPUs (AMD EPYC)."]}